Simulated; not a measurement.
{"formula": "LaY3Co", "space_group": "C2/m", "property": "orbital make-up of the electronic states", "method": {"name": "r²SCAN, with Löwdin's projections of the states", "program": "our DFT code", "known_error": "In our tests on 61 crystals, our DFT code and VASP agreed within 0.05 eV on a centre and 1 point on a share nine times in ten, but another choice of orbitals often changes a share by 10 to 60% of itself, and typically moves a centre by 0.1 eV, or by 0.3 for an early metal's d and 0.7 for a metal's p."}, "notes": ["Our DFT code projects the states on free atoms' orbitals, made orthogonal by Löwdin's method, and our own script averages over energy, so counts and shares are approximate.", "A shell's centre is the mean energy of the middle 80% of its filled states, over all its element's atoms, and its marks are the means around their 10% and 90% points. Its count includes its share of the bonds, so a formally empty shell has one too.", "Energies are from the Fermi level, and states are counted down to −12 eV, or −17 for La 5d and Y 4d. A shell may have gaps between its marks, so its centre is a mean and needn't be a level. Weight in a distant band can pull a mark far out, and the centre too.", "Densities of states are of both spins, and are converged to about 5%, except beside narrow peaks and in dips. Those at the Fermi level are averaged over about 0.1 eV, so beside a steep edge they take in its tail.", "The rest of the states lies in shells that aren't named, such as most elements' outer s, or in no orbital, as between the atoms. Most metals' empty p shells aren't projected on, so their neighbours' counts and shares take in part of that weight.", "The d shells of La and Y are wide enough to take in part of the neighbours' states, so their weight in the filled states and at the Fermi level can be too high.", "The f shell of La is empty in the free atom, so its count is mixed in from other states, and its weight in the filled states and at the Fermi level depends much on the projection.", "The remaining notes are on the crystal's structure and ground state.", "r²SCAN puts the magnetic metals Cr, Fe and Co too low in energy beside many of their compounds, so one that has been made can seem unstable, most of all where that element is among its competing phases."], "caution": "The crystal's structure or ground state is in some doubt; see the notes after the results.", "values": {"filled_shells": {"La 5d": {"electrons_per_atom": 2.5, "centre_eV": -1.45, "lower_mark_eV": -2.6, "upper_mark_eV": -0.3}, "La 4f": {"electrons_per_atom": 0.2, "centre_eV": -1.44, "lower_mark_eV": -2.3, "upper_mark_eV": -0.2}, "Y 4d": {"electrons_per_atom": 2.0, "centre_eV": -1.22, "lower_mark_eV": -2.5, "upper_mark_eV": -0.2}, "Co 3d": {"electrons_per_atom": 8.0, "centre_eV": -1.88, "lower_mark_eV": -2.3, "upper_mark_eV": -1.1}}, "states_at_the_fermi_level_per_eV_per_atom": 0.82, "mean_states_per_eV_per_atom_in_ranges_from_the_fermi_level": {"−1.5 to 0 eV": 1.08, "−0.3 to 0 eV": 0.99, "0 to 0.3 eV": 0.84, "0 to 1.5 eV": 1.23}, "shares_at_the_fermi_level_percent": {"Y 4d": 59, "La 5d": 19, "Co 3d": 6, "La 4f": 2, "the rest": 14}, "states_at_the_fermi_level_per_eV_per_atom_of_its_element": {"La 5d": 0.78, "La 4f": 0.082, "Y 4d": 0.81, "Co 3d": 0.23}}, "structure": {"cell": {"a": 11.608, "b": 8.499, "c": 8.315, "beta": 133.65}, "sites": [["La", "4i", 0.0329, 0, 0.3198], ["Y", "4i", 0.4534, 0, 0.7518], ["Y", "8j", 0.2487, 0.2959, 0.7928], ["Co", "4i", 0.2456, 0, 0.8911]], "relaxed_in": "r²SCAN", "starting_structure": "a calculated one from the Alexandria database"}, "ground_state": {"method": "r²SCAN", "program": "our DFT code", "energy_above_hull_meV_per_atom": 14, "magnetic_order": "ferromagnetic", "kind_of_order_is_decided_in_this_method": false}, "notes_on_the_results": {"notes": ["Within 1.5 eV of the Fermi level the density of states, per eV and atom and averaged over about 0.1 eV, is highest (1.56) at +1.35 eV. Within 1.5 eV of the Fermi level it is lowest (0.76) at +0.10 eV.", "The remaining notes are on the crystal's structure and ground state.", "The magnetic order is undecided, since a rougher run with opposed spins, which are slight within the atomic spheres, ended near or below parallel spins and wasn't followed up. DFT often gives a metal weak moments that the real one lacks, so this one's may not be real."]}, "run_times": {"this_property": ["Our DFT code, r²SCAN single point with density of states (10 atoms, 6×6×6 k-mesh, 11×11×11 k-mesh for the density of states, spin-polarised): 2.4 min on 16 vCPUs (AMD EPYC)."]}}